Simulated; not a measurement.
{"formula": "ScMg2TiCu4", "space_group": "P4/mmm", "property": "relaxed structure and formation energy", "method": {"name": "r²SCAN", "program": "dft", "known_error": "On alloys and other crystals with few anions or none in our tests, it missed measured formation enthalpies by 0.05 eV per atom and volumes by 1.5% on average. Its competing phases and elements may have used any of our builds. Put on one zero, their energies agreed within 0.13 meV per atom in nine of ten, but about one magnetic run in fifty ended in another state."}, "notes": ["A learned potential took the relaxation's first steps, and DFT finished it. No distortion of lower symmetry was looked for, except any that an order of spins or orbitals brings, so the crystal may be unstable against one.", "The hull is built from a list of measured and predicted phases of these elements, in the same method. Most of those were relaxed by a learned potential and then loosely by DFT, which in a few left the potential's cell as it was.", "In our tests the cohesive energies of 22 transition metals missed by 0.4 eV per atom on average, and a compound carries its elements' errors in proportion.", "The states at the Fermi level are averaged over about 0.1 eV.", "A label such as Mg1 counts that element's sites, in the structure's order.", "Our list of phases has no other structure of this formula, so none was compared."], "values": {"formation_energy_eV_per_atom": -0.144, "energy_above_hull_meV_per_atom": 32, "cohesive_energy_eV_per_atom": 3.61, "band_gap_eV": 0.0, "states_at_fermi_level_per_eV_per_atom": 0.65, "unenhanced_sommerfeld_coefficient_mJ_per_K2_per_mol_of_atoms": 1.53, "density_g_per_cm3": 5.41, "volume_Å3_per_atom": 15.18, "magnetic_order": "none", "dimensions_of_bonding": 3, "is_polar": false, "nearest_neighbours_Å": {"Mg–Cu": 2.63, "Ti–Cu": 2.63, "Sc–Cu": 2.78}, "neighbours": {"Sc": "8 Cu at 2.78 Å and 6 Mg (2 at 3.11 and 4 at 3.13 Å)", "Mg1": "8 Cu at 2.63 Å and 2 Sc at 3.11 Å", "Mg2": "8 Cu at 2.78 Å, 2 Ti at 3.11 Å and 4 Sc at 3.13 Å", "Ti": "8 Cu at 2.63 Å and 6 Mg (2 at 3.11 and 4 at 3.13 Å)", "Cu": "4 Mg (2 at 2.63 and 2 at 2.78 Å), 2 Ti at 2.63 Å, 2 Sc at 2.78 Å and 5 Cu (1 at 2.85 and 4 at 3.13 Å)"}, "lowest_mixture_of_other_formulas": [{"formula": "ScMgCu4", "space_group": "F-43m", "share_of_atoms": 0.583, "formation_energy_eV_per_atom": -0.226, "structure_is_by_analogy": true}, {"formula": "Ti2Cu", "space_group": "I4/mmm", "share_of_atoms": 0.188, "formation_energy_eV_per_atom": -0.117, "structure_is_from": "the Materials Project"}, {"formula": "ScMg4Cu", "space_group": "Cmmm", "share_of_atoms": 0.167, "formation_energy_eV_per_atom": -0.1, "structure_is_by_analogy": true}, {"formula": "Mg2Cu", "space_group": "Fddd", "share_of_atoms": 0.062, "formation_energy_eV_per_atom": -0.095, "structure_is_from": "the Materials Project"}], "energy_above_that_mixture_meV_per_atom": 32}, "structure": {"cell": {"a": 4.42, "c": 6.215}, "sites": [["Sc", "1a", 0, 0, 0], ["Mg", "1b", 0, 0, 0.5], ["Mg", "1c", 0.5, 0.5, 0], ["Ti", "1d", 0.5, 0.5, 0.5], ["Cu", "4i", 0, 0.5, 0.2705]], "relaxed_in": "r²SCAN", "before_relaxation": {"source": "a calculated one from the Open Quantum Materials Database", "space_group": "P4/mmm", "cell": {"a": 4.419, "c": 6.223}, "sites": [["Sc", "1a", 0, 0, 0], ["Mg", "1b", 0, 0, 0.5], ["Mg", "1c", 0.5, 0.5, 0], ["Ti", "1d", 0.5, 0.5, 0.5], ["Cu", "4i", 0, 0.5, 0.2667]]}}, "notes_on_the_results": {"notes": ["The formation energy is relative to hcp Sc (ferromagnetic in r²SCAN, unlike the real metal; the moments lower that metal by about 40 meV per Sc atom), hcp Mg, ω-Ti (lower in r²SCAN than its usual form) and fcc Cu.", "No lower state came from starting with parallel or opposed spins."]}, "run_times": {"relaxation_and_ground_state": ["The learned potential PET-MAD, first guess at the structure, which DFT may not use (8 atoms): 11 s on 4 vCPUs (Intel Xeon).", "r²SCAN single point, 9 runs: from 6 s (8 atoms, 256 k-points, light settings) to 26 s (16 atoms, 128 k-points, spin-polarised, light settings) on 4 vCPUs (AMD EPYC), summing to 2.2 min.", "r²SCAN single point (16 atoms, 128 k-points, spin-polarised, light settings): 12 s on 16 vCPUs (AMD EPYC).", "r²SCAN relaxation (8 atoms, 294 k-points, 5 steps): 15 s on 4 vCPUs (AMD EPYC).", "r²SCAN single point with band energies (8 atoms, 392 k-points, bands at 186 k-points): 15 s on 4 vCPUs (AMD EPYC).", "Together these used 15 vCPU-minutes."]}}